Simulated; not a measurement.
{"subject": "Diffusion of one C adatom on Ru(0001)", "series": ["Adatoms on Ru(0001), in which the adatom changes", "C adatoms on metals' close-packed faces, in which the substrate's metal changes"], "substrate": "The cell has Ru₆₄ and one adatom, in 10.79 × 10.79 Å at 60°, and is 21.9 Å high. It was cut from the hcp crystal (a = 2.697 Å in r²SCAN+rVV10, and r²SCAN+rVV10's c/a of 1.577), with close-packed rows along x, and its lowest 32 atoms are held. The clean slab was relaxed in each semilocal method, also from one random shake, which found nothing lower by over 0.02 eV. No other reconstruction was tried, whatever the real face does.", "method": {"r²SCAN+rVV10": "Plane-wave PAW in the DFT code, with a cutoff of 450 eV (the middle of a smooth one), 3 × 3 k-points centred on Γ, Gaussian smearing of 0.15 eV extrapolated to zero, and a dipole correction. Sites and saddles were run without spin, unless a test of each found a lower magnetic state. Each site and saddle is converged to 0.03 eV/Å on DFT's own forces, and each saddle's DFT curvature along its path is negative or nearly zero, unless a doubt says otherwise. Forces had an SCF tolerance of 1e-6 eV an atom, which is looser than the default. Each energy had the default, and the program's search for lower electronic states.", "PBEsol": "Converged in the same way at its own lattice constant (-0.2%), with a cutoff of 420 eV. Its points began at r²SCAN+rVV10's, and it had no search of its own for other sites or paths.", "RPBE": "Converged in the same way at its own lattice constant (+1.4%), with a cutoff of 420 eV. Its points began at r²SCAN+rVV10's, and it had no search of its own for other sites or paths.", "search": "The learned potential PET-MAD-S v1.6.0 and then PET-OMAD-S v1.0.0, corrected to this case's 10 r²SCAN+rVV10 points, proposed the structures. From 6 unlike places it found 2 sites and traced 2 paths between sites. Exchange with the surface's atoms isn't covered. Every energy here is DFT's, but which sites a saddle joins, and the stability of each point in other directions, rest on that corrected potential.", "left_out": "The energies have no zero-point or thermal part, and no spin–orbit coupling. The cell is neutral, and the surface has no defects but those named."}, "known_errors": ["Against 87 measured barriers on flat faces, mostly of metals, r²SCAN+rVV10's median error is 26% (0.08 eV), more often too high than too low, which misses our mark of 20%. Between cases that share an adatom or a substrate and differ by over 0.1 eV, it has the right order in 169 of 186 pairs, with a mean error of 47% of the mean difference. The measurements have errors too, and those of different laboratories sometimes differ severalfold. On the 67 that all three have, the median errors are 25% in r²SCAN+rVV10, 26% in PBEsol and 19% in RPBE.", "Against 26 measured adsorption energies of metal atoms, nearly all on metals, r²SCAN+rVV10's median error is 26% (0.53 eV; always guessing the measured median gives 15%), and it binds too strongly in 21. That misses our mark of 10%.", "A harder search from other starts, begun on another potential, was made for 24 random cases of this sort. It changed none of 31 barriers by over 0.03 eV, and 2 more had a value in only one of the searches. Rearranged structures are only met by chance, and it met one over 0.1 eV below the usual search's lowest in 1 of those cases. In one its lowest site was 1.6 eV (20%) higher.", "In 15 random cases on flat metals, two more layers with a finer k-mesh and more vacuum changed barriers by a mean of 0.01 eV (2% of their mean size) and at most 0.03 eV, and adsorption energies by a mean of 0.04 eV (1% or less of their mean size) and at most 0.14 eV. In 1 case the larger cell gave no barrier. In one more the two cells' lowest sites were unlike structures, 2.8 eV apart.", "In 11 random cases on flat metals, a wider cell changed barriers by a mean of 0.01 eV (3% of their mean size) and at most 0.07 eV, and adsorption energies by a mean of 0.04 eV (1% of their mean size) and at most 0.11 eV. In one more the two cells' lowest sites were unlike structures, 1.1 eV apart."], "meanings": "An adsorption energy is from the clean slab and the free atom, and is negative where the atom binds. A barrier for hopping is the highest saddle on the lowest route that was found from the adatom's lowest site to a copy of it, less that site's energy. A structure counts as rearranged, and not as a site, if an atom of the slab has left its place, or if the adatom lies over 2 Å below where it would touch the slab from above (by covalent radii).", "doubts": ["Some of these results are doubtful; see the notes after them."], "energies_eV": {"barrier for hopping, in the easiest direction": {"r²SCAN+rVV10": 0.796, "PBEsol": 0.806, "RPBE": 0.747}, "adsorption energy": {"r²SCAN+rVV10": -7.716, "PBEsol": -8.269, "RPBE": -7.322}}, "agreement_between_methods": ["The barrier for hopping spans 0.059 eV among these 3 methods, or 8% of their mean size.", "The adsorption energy spans 0.947 eV among these 3 methods, or 12% of their mean size.", "They agree on the sign of each energy that more than one of them gives."], "rates_per_second": {"about": "At 25, 100, 250 and 400 °C, for crossing one copy of that saddle from the site that its barrier counts from, by transition-state theory with no tunnelling or recrossing. Every method takes r²SCAN+rVV10's prefactors, which treat the adatom alone, on a held slab, as a quantum harmonic oscillator. The prefactors haven't been checked against measurements, and an error of 0.1 eV in a barrier changes a rate 49-fold at 25 °C and 5.6-fold at 400 °C.", "hopping, in the easiest direction": {"prefactor": "1.3e13, 1.2e13, 1.2e13, 1.2e13 (from vibrations of 15.3, 15.3 and 17.5 THz at the site, and 18.2 and 19.1 THz across the saddle)", "r²SCAN+rVV10": "4.5e-1, 2.2e2, 2.6e5, 1.3e7", "PBEsol": "3.0e-1, 1.6e2, 2.1e5, 1.1e7", "RPBE": "3.0e0, 1.0e3, 7.7e5, 3.0e7", "fastest_over_slowest": "9.9, 6.3, 3.7, 2.8"}}, "routes_in_r²SCAN+rVV10": {"barrier for hopping, in the easiest direction": "Routes of this height span the whole plane. On the corrected potential one of them has 2 moves, of 1.6 and 1.6 Å, and advances by (2.7, 0.0) Å."}, "sites_and_saddles_in_r²SCAN+rVV10": {"lowest site": {"place": "an hcp hollow (above an atom of the second layer)", "nearest_neighbours_A": "3 Ru at 1.91", "height_over_the_clean_slab's_outermost_atom_A": 1.03, "most_displaced_atom_of_the_slab": "Ru, by 0.12 Å", "adatom's_Bader_charge_e": -0.67, "adatom's_Hirshfeld_moment_muB": 0.0, "change_in_the_work_function_eV": 0.09, "atoms_around_the_adatom_A": "C 0.00 0.00 0.00; Ru 1.43 -0.83 -0.96; Ru -1.43 -0.83 -0.96; Ru 0.00 1.66 -0.96; Ru 0.00 0.00 -3.12; Ru 2.74 1.58 -1.04; Ru -2.74 1.58 -1.04; Ru 0.00 -3.17 -1.04; Ru 1.35 2.33 -3.08; Ru 2.69 0.00 -3.08; Ru -1.35 2.33 -3.08; Ru 1.35 -2.33 -3.08; Ru -1.35 -2.33 -3.08; Ru -2.69 0.00 -3.08"}, "saddle of the hop": {"energy_over_the_lowest_site_eV": 0.796, "place": "0.2 Å from a bridge", "nearest_neighbours_A": "2 Ru at 1.84", "height_over_the_clean_slab's_outermost_atom_A": 1.15, "most_displaced_atom_of_the_slab": "Ru, by 0.18 Å", "adatom's_Bader_charge_e": -0.62, "adatom's_Hirshfeld_moment_muB": 0.0, "change_in_the_work_function_eV": 0.09, "adatom's_rough_share_of_the_motion_along_the_path": 0.95, "atoms_around_the_adatom_A": "C 0.00 0.00 0.00; Ru -0.61 -1.38 -1.06; Ru 0.89 1.21 -1.06; Ru -1.84 1.06 -1.09; Ru 2.22 -1.28 -1.12; Ru 0.85 -0.49 -3.22; Ru -3.23 -1.28 -1.15; Ru -0.51 3.43 -1.15; Ru -1.84 -0.49 -3.20; Ru -0.49 1.84 -3.20; Ru 0.85 -3.62 -1.16; Ru 3.56 1.07 -1.16"}, "other site 1": {"energy_over_the_lowest_site_eV": 0.607, "place": "an fcc hollow (above no atom of the second layer)", "nearest_neighbours_A": "3 Ru at 1.92", "height_over_the_clean_slab's_outermost_atom_A": 1.1, "most_displaced_atom_of_the_slab": "Ru, by 0.14 Å", "adatom's_Bader_charge_e": -0.65, "adatom's_Hirshfeld_moment_muB": 0.0, "change_in_the_work_function_eV": 0.08, "atoms_around_the_adatom_A": "C 0.00 0.00 0.00; Ru 0.00 -1.64 -0.99; Ru -1.42 0.82 -0.99; Ru 1.42 0.82 -0.99; Ru 2.73 -1.58 -1.10; Ru -2.73 -1.58 -1.10; Ru 0.00 3.16 -1.10; Ru 1.34 -0.78 -3.16; Ru 0.00 1.55 -3.16; Ru -1.35 -0.78 -3.16"}}, "clean_surface": {"work_function_eV": {"r²SCAN+rVV10": 5.15, "PBEsol": 5.18, "RPBE": 4.85}, "top_layer's_d_band_centre_from_the_Fermi_level_eV": {"r²SCAN+rVV10": {"Ru": -1.57}}}, "free_atom": {"moment_muB": {"r²SCAN+rVV10": 2.0, "PBEsol": 2.0, "RPBE": 2.0}}, "notes_on_the_results": {"doubts": ["For the saddle of the hop and other site 1, the program warned in r²SCAN+rVV10 that it couldn't rule out a lower magnetic state."]}, "run_times": ["r²SCAN+rVV10 relaxation of a bulk metal in the DFT code (2 atoms): 12 s on 8 vCPUs (AMD EPYC).", "r²SCAN+rVV10 relaxation of a clean slab (64 atoms): 898 s on 16 vCPUs (AMD EPYC).", "search for sites and paths on the learned potential PET-MAD-S v1.6.0 (65 atoms): 130 s on 8 vCPUs (AMD EPYC).", "r²SCAN+rVV10 single points that steer the search in the DFT code (65 atoms): 204 s on 16 vCPUs (Intel Xeon).", "search for sites and paths on the learned potential PET-OMAD-S v1.0.0, corrected to the DFT points so far, 3 runs (65 atoms): 77 to 164 s each on 8 vCPUs (AMD EPYC).", "r²SCAN+rVV10 points that settle a minimum, and its search for lower states, in the DFT code, 2 runs (65 atoms): 859 to 2,345 s each on 16 vCPUs (AMD EPYC, Intel Xeon).", "r²SCAN+rVV10 points that settle a saddle, and its search for lower states, in the DFT code (65 atoms): 878 s on 16 vCPUs (AMD EPYC).", "r²SCAN+rVV10 single point of a clean slab, with the search for lower states, in the DFT code (64 atoms): 752 s on 16 vCPUs (AMD EPYC).", "r²SCAN+rVV10 states of a free atom in the DFT code (1 atoms): 32 s on 8 vCPUs (AMD EPYC).", "r²SCAN+rVV10 single points for the adatom's vibrations in the DFT code, 2 runs (65 atoms): 301 to 346 s each on 16 vCPUs (AMD EPYC 9755, Intel Xeon).", "PBEsol relaxation of a bulk metal in the DFT code (2 atoms): 8 s on 8 vCPUs (AMD EPYC).", "PBEsol relaxation of a clean slab, 2 runs (64 atoms): 13 to 207 s each on 16 vCPUs (AMD EPYC).", "PBEsol single point of a clean slab, with the search for lower states, in the DFT code (64 atoms): 151 s on 16 vCPUs (AMD EPYC).", "PBEsol states of a free atom in the DFT code (1 atoms): 39 s on 8 vCPUs (AMD EPYC).", "PBEsol points that settle a minimum, and its search for lower states, in the DFT code (65 atoms): 330 s on 16 vCPUs (AMD EPYC 9755).", "PBEsol points that settle a saddle, and its search for lower states, in the DFT code (65 atoms): 400 s on 16 vCPUs (AMD EPYC 9755).", "RPBE relaxation of a bulk metal in the DFT code (2 atoms): 8 s on 8 vCPUs (AMD EPYC).", "RPBE relaxation of a clean slab, 2 runs (64 atoms): 14 to 187 s each on 16 vCPUs (AMD EPYC).", "RPBE single point of a clean slab, with the search for lower states, in the DFT code (64 atoms): 196 s on 16 vCPUs (AMD EPYC).", "RPBE states of a free atom in the DFT code (1 atoms): 84 s on 8 vCPUs (AMD EPYC 9755).", "RPBE points that settle a minimum, and its search for lower states, in the DFT code (65 atoms): 254 s on 16 vCPUs (AMD EPYC).", "RPBE points that settle a saddle, and its search for lower states, in the DFT code (65 atoms): 433 s on 16 vCPUs (AMD EPYC 9755)."]}